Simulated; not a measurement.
{"material": "amorphous SiO₂/largely crystalline HfO₂ with an oxide layer of 75% Mo and 25% Pb", "family": "dipole layers between amorphous silica and largely crystalline hafnia", "design": {"dopant": "Mo", "codopant": "Pb", "share": 25}, "added_cations_1e14_per_cm2": {"Mo": 5.44, "Pb": 1.81}, "method": "Learned potentials made this structure. NEP89 quenched the two films, and PET-MAD relaxed them, and then, with every mass set to 25 u, melted the middle of the stack at 5000 K, held it at 3200 K for 4.5 ps, cooled it to 1400 K in 9 ps and then to 100 K, and relaxed it. r²SCAN at 500 eV (PAW, Γ point, dipole correction) then relaxed it for up to 12 steps, towards 0.12 eV/Å. Atoms tagged 0 stayed where the potentials put them, and those tagged 2 moved as one body. The undoped stacks' and crystalline oxides' values were calculated beforehand in the DFT code, with the same PAW files. A threshold shift is the vacuum step of a blank, which is the same stack with a layer of HfO₂, less this stack's.", "check_against_measurements": "This method missed its check: for six elements, differences between mean shifts were 0.32 V off, where 0.25 was allowed and predicting no change gives 0.44. That supports a large change's direction, and not its size. The other quantities are unchecked. No measured shift was compared for Mo. No measured shift was compared for Pb.", "limits": "There is no silicon channel, gate metal or fixed charge, and the layer was put at the interface by hand. The potentials have no explicit long-range electrostatics. PET-MAD's energies favour large dipoles more than r²SCAN's do, so it probably exaggerates differences between layers. The slab's free faces can set its gap. The melt's height is fixed by an assumed volume for each oxide, which the added thickness mostly repeats.", "note": "This is one small glass. Its step scatters from glass to glass by 0.6 to 1.2 V, depending on the layer, so only the mean of many is a prediction. A state's shares are as the DFT code divides it among the atoms, and another division would give other shares.", "zero_of_the_shifts": "The blank only adds HfO₂ to HfO₂, which should shift nothing, yet its vacuum step lies 0.26 ± 0.05 V from that of the stack with no layer, for an unknown cause. So the zero of these shifts is unsure by about that much, and those from the blank were mostly more negative than the measured ones.", "threshold_shift_of_all_cells_V": {"mean": -0.467, "standard_error": 0.072, "cells": 124, "mean_from_the_stack_with_no_layer": -0.209}, "r2SCAN": {"vacuum_step_hafnia_less_silica_eV": -1.149, "slab_gap_eV": 2.672, "highest_filled_state_shares": {"O": 0.86, "Si": 0.0, "Hf": 0.02, "Mo": 0.02, "Pb": 0.09}, "lowest_empty_state_shares": {"O": 0.4, "Si": 0.0, "Hf": 0.03, "Mo": 0.56, "Pb": 0.0}, "threshold_shift_V": 0.353, "largest_force_left_eV_per_angstrom": 0.135, "dopants": {"Mo": {"effective_coordination_number": 4.36, "oxygen_bond_angstrom": 1.827, "share_of_its_oxygens_on_Si": 0.07, "share_of_its_oxygens_on_Hf": 0.66}, "Pb": {"effective_coordination_number": 4.16, "oxygen_bond_angstrom": 2.426, "share_of_its_oxygens_on_Si": 0.0, "share_of_its_oxygens_on_Hf": 0.6}}, "Si_O_Si_bridges": 47, "oxygens_on_one_Si": 2, "O_O_bonds": 0}, "structure_from_the_learned_potentials": {"cell_angstrom": [10.5, 10.5, 30.0], "elements": "O Si O O Si O O O Si O O O Si Si O O Si O O Si Si Si O O O O O O O Si Si O O Si O Si Si O Si O O O O O O O Si O O Si O Si O Si O Si O O O Si O O O Si O O Si Si O O O O O O Hf O O Hf O Hf O Hf O O Hf O O O O O O Hf O O Hf Hf O O Hf O Hf O O O O O O Hf Hf Hf O Hf O Hf Hf O Hf O O O O Hf O O O Hf Hf O O Hf O O O Hf O O Hf O O O Hf O O O O Mo O Mo O O O O O Mo O O Mo O O O O O O O O O Pb O Mo Mo Pb O", "tags": "1110100111100111100000000110110111001101000010001111101001101001000010112221222212112121221121211111221121111122211211221122122112221211122212211111111111111111111111111111", "positions_angstrom": [[0.678, 5.738, 12.025], [9.638, 9.443, 11.796], [5.987, 6.203, 8.833], [5.727, 4.44, 7.091], [4.284, 7.331, 11.596], [9.86, 3.636, 5.691], [4.069, 10.345, 7.429], [7.54, 7.804, 10.225], [0.69, 1.468, 11.624], [6.87, 3.916, 9.492], [5.618, 8.063, 12.208], [3.89, 1.062, 5.087], [5.192, 7.603, 5.875], [6.166, 1.083, 10.625], [0.936, 4.645, 9.702], [3.237, 5.709, 8.822], [1.638, 5.949, 8.998], [2.062, 2.992, 5.44], [9.553, 6.292, 5.849], [6.739, 4.906, 8.248], [4.602, 10.347, 5.884], [10.162, 10.208, 6.317], [0.714, 2.523, 7.627], [4.682, 3.587, 5.003], [3.867, 2.398, 7.346], [8.216, 8.986, 12.471], [2.215, 1.056, 12.022], [0.279, 1.008, 5.519], [8.951, 2.364, 8.947], [8.478, 8.626, 9.157], [3.622, 2.554, 5.726], [1.374, 7.206, 10.008], [4.906, 1.296, 11.628], [6.945, 8.669, 11.487], [6.201, 0.14, 6.052], [4.479, 6.776, 8.719], [1.281, 7.233, 11.633], [0.578, 1.343, 10.024], [4.22, 1.172, 8.371], [3.208, 1.289, 9.625], [7.399, 4.626, 5.115], [4.439, 8.884, 5.177], [8.222, 4.952, 7.562], [5.248, 6.187, 5.08], [5.688, 1.307, 9.073], [1.017, 6.368, 7.556], [5.783, 4.693, 5.498], [9.318, 7.638, 8.184], [10.092, 2.647, 17.12], [0.192, 4.431, 11.155], [3.932, 5.984, 14.602], [3.422, 1.733, 11.178], [0.279, 8.363, 12.174], [8.778, 4.847, 6.015], [6.569, 10.061, 10.794], [7.301, 9.563, 6.554], [8.658, 9.953, 5.776], [10.136, 0.424, 12.28], [4.468, 5.749, 11.884], [10.303, 7.266, 6.94], [7.426, 2.022, 11.043], [10.142, 0.188, 7.871], [4.367, 7.405, 7.245], [8.14, 3.15, 10.112], [7.586, 9.566, 8.157], [0.325, 8.695, 6.286], [10.347, 1.604, 8.638], [0.586, 2.57, 6.012], [9.088, 4.242, 10.862], [6.732, 8.081, 6.152], [9.441, 9.475, 10.171], [4.304, 7.742, 10.01], [8.767, 9.409, 22.983], [5.268, 6.686, 23.182], [1.768, 8.161, 24.568], [7.073, 2.71, 21.176], [3.51, 1.765, 24.992], [0.014, 0.324, 23.462], [5.261, 4.157, 22.985], [0.014, 5.573, 23.469], [5.351, 2.362, 19.38], [5.27, 8.16, 24.572], [10.094, 7.529, 17.851], [3.501, 0.004, 21.239], [7.016, 0.322, 23.469], [3.51, 2.882, 20.817], [7.014, 1.762, 24.997], [5.286, 5.282, 19.459], [0.018, 9.456, 24.935], [1.766, 6.686, 23.18], [7.318, 2.224, 17.612], [8.744, 3.964, 20.852], [1.764, 1.437, 23.176], [5.172, 8.04, 15.888], [8.762, 2.909, 24.573], [0.146, 6.476, 19.564], [3.526, 5.315, 21.36], [8.561, 7.515, 15.287], [7.131, 1.211, 19.675], [8.161, 4.491, 16.285], [1.762, 2.908, 24.569], [7.021, 9.456, 24.945], [10.003, 4.728, 18.609], [5.069, 3.44, 13.673], [3.517, 7.016, 24.992], [1.899, 5.171, 19.362], [3.494, 8.0, 21.016], [5.405, 3.875, 20.927], [8.721, 8.884, 20.951], [10.471, 1.179, 19.753], [0.014, 1.762, 24.993], [3.516, 5.573, 23.467], [8.767, 6.687, 23.181], [1.834, 9.225, 20.804], [1.692, 3.868, 20.929], [8.764, 1.439, 23.179], [1.283, 8.776, 17.401], [1.16, 10.141, 18.999], [3.52, 9.459, 24.943], [0.019, 7.014, 24.996], [0.168, 0.078, 21.378], [5.181, 9.254, 20.792], [5.273, 9.407, 22.987], [5.266, 1.435, 23.183], [1.794, 7.318, 15.925], [8.769, 8.16, 24.569], [7.015, 5.572, 23.47], [0.006, 5.286, 21.303], [7.005, 5.311, 21.364], [3.515, 0.323, 23.466], [7.005, 4.205, 24.946], [1.772, 9.408, 22.982], [7.384, 6.995, 17.922], [5.262, 2.91, 24.571], [1.866, 7.684, 19.107], [8.853, 2.369, 19.488], [3.565, 6.475, 19.652], [8.756, 4.159, 22.988], [7.019, 7.012, 24.997], [1.762, 4.157, 22.986], [5.169, 9.72, 17.144], [0.007, 4.204, 24.942], [3.511, 4.208, 24.943], [6.947, 10.499, 21.359], [0.514, 3.049, 11.96], [3.785, 4.35, 12.992], [3.723, 6.108, 17.447], [3.525, 2.098, 18.964], [10.148, 9.547, 16.376], [5.211, 7.714, 19.201], [3.233, 8.989, 16.983], [7.312, 9.412, 16.912], [3.362, 3.344, 11.451], [3.637, 7.065, 15.962], [8.684, 6.929, 20.048], [1.646, 2.378, 19.274], [6.844, 6.531, 19.501], [7.647, 4.611, 19.128], [2.4, 4.068, 13.938], [2.778, 7.626, 12.186], [3.601, 0.502, 18.375], [5.837, 10.222, 19.075], [8.792, 10.304, 19.508], [3.516, 3.126, 17.537], [0.023, 2.756, 21.172], [5.176, 0.756, 16.057], [1.31, 4.278, 17.09], [6.844, 7.971, 20.929], [8.618, 3.556, 17.63], [8.753, 8.401, 16.685], [5.584, 2.86, 16.064], [0.118, 8.06, 20.971]]}, "structure_after_r2SCAN": {"cell_angstrom": [10.5, 10.5, 30.0], "elements": "O Si O O Si O O O Si O O O Si Si O O Si O O Si Si Si O O O O O O O Si Si O O Si O Si Si O Si O O O O O O O Si O O Si O Si O Si O Si O O O Si O O O Si O O Si Si O O O O O O Hf O O Hf O Hf O Hf O O Hf O O O O O O Hf O O Hf Hf O O Hf O Hf O O O O O O Hf Hf Hf O Hf O Hf Hf O Hf O O O O Hf O O O Hf Hf O O Hf O O O Hf O O Hf O O O Hf O O O O Mo O Mo O O O O O Mo O O Mo O O O O O O O O O Pb O Mo Mo Pb O", "tags": "1110100111100111100000000110110111001101000010001111101001101001000010112221222212112121221121211111221121111122211211221122122112221211122212211111111111111111111111111111", "positions_angstrom": [[0.643, 5.745, 12.025], [9.7, 9.426, 11.783], [5.991, 6.207, 8.827], [5.727, 4.44, 7.091], [4.364, 7.291, 11.512], [9.86, 3.636, 5.691], [4.069, 10.345, 7.429], [7.568, 7.782, 10.218], [0.706, 1.476, 11.628], [6.874, 3.918, 9.492], [5.651, 8.059, 12.188], [3.89, 1.062, 5.087], [5.192, 7.603, 5.875], [6.177, 1.04, 10.621], [0.943, 4.641, 9.708], [3.241, 5.71, 8.832], [1.641, 5.946, 8.998], [2.062, 2.992, 5.44], [9.553, 6.292, 5.849], [6.739, 4.906, 8.248], [4.602, 10.347, 5.884], [10.162, 10.208, 6.317], [0.714, 2.523, 7.627], [4.682, 3.587, 5.003], [3.867, 2.398, 7.346], [8.293, 8.93, 12.467], [2.227, 1.057, 12.022], [0.279, 1.008, 5.519], [8.935, 2.336, 8.95], [8.488, 8.628, 9.153], [3.622, 2.554, 5.726], [1.393, 7.197, 10.012], [4.894, 1.147, 11.612], [7.005, 8.646, 11.491], [6.201, 0.14, 6.052], [4.479, 6.776, 8.719], [1.33, 7.195, 11.637], [0.58, 1.368, 10.028], [4.22, 1.172, 8.371], [3.198, 1.258, 9.614], [7.399, 4.626, 5.115], [4.439, 8.884, 5.177], [8.222, 4.952, 7.562], [5.248, 6.187, 5.08], [5.69, 1.289, 9.078], [1.017, 6.368, 7.556], [5.783, 4.693, 5.498], [9.318, 7.638, 8.184], [11.572, 2.553, 16.23], [0.199, 4.428, 11.16], [5.153, 5.782, 14.11], [3.446, 1.688, 11.162], [0.403, 8.407, 12.151], [8.778, 4.847, 6.015], [6.669, 10.048, 10.797], [7.301, 9.563, 6.554], [8.658, 9.953, 5.776], [10.144, 0.428, 12.274], [4.69, 5.7, 11.555], [10.303, 7.266, 6.94], [7.394, 2.033, 11.057], [10.142, 0.188, 7.871], [4.367, 7.405, 7.245], [8.132, 3.136, 10.11], [7.586, 9.566, 8.157], [0.325, 8.695, 6.286], [10.347, 1.604, 8.638], [0.586, 2.57, 6.012], [9.1, 4.201, 10.87], [6.732, 8.081, 6.152], [9.472, 9.456, 10.165], [4.318, 7.804, 9.964], [10.452, 9.043, 22.424], [6.952, 6.32, 22.623], [3.453, 7.794, 24.009], [8.784, 2.367, 20.571], [5.194, 1.398, 24.433], [1.699, -0.042, 22.903], [6.945, 3.79, 22.426], [1.699, 5.206, 22.91], [7.008, 1.97, 18.898], [6.954, 7.793, 24.013], [11.659, 7.443, 17.471], [5.189, -0.331, 20.689], [8.7, -0.044, 22.91], [5.161, 2.551, 20.203], [8.698, 1.396, 24.438], [7.003, 4.971, 18.937], [1.702, 9.089, 24.376], [3.45, 6.319, 22.621], [8.867, 2.018, 17.039], [10.405, 3.618, 20.298], [3.449, 1.07, 22.617], [6.791, 7.607, 15.457], [10.446, 2.542, 24.014], [1.826, 6.162, 18.977], [5.222, 4.951, 20.81], [10.272, 7.146, 14.842], [8.838, 0.904, 19.047], [9.501, 4.31, 15.729], [3.446, 2.542, 24.01], [8.705, 9.089, 24.386], [11.678, 4.591, 17.786], [5.348, 3.23, 13.446], [5.202, 6.65, 24.433], [3.556, 4.883, 18.848], [5.188, 7.664, 20.489], [7.069, 3.523, 20.372], [10.434, 8.576, 20.388], [12.152, 0.863, 19.214], [1.698, 1.395, 24.434], [5.2, 5.207, 22.908], [10.451, 6.32, 22.622], [3.525, 8.878, 20.262], [3.376, 3.541, 20.353], [10.449, 1.073, 22.62], [2.891, 8.537, 16.884], [2.866, 9.864, 18.48], [5.204, 9.092, 24.384], [1.703, 6.647, 24.437], [1.803, -0.276, 20.825], [6.877, 8.949, 20.226], [6.957, 9.04, 22.428], [6.95, 1.069, 22.624], [3.29, 6.831, 15.784], [10.453, 7.793, 24.01], [8.699, 5.205, 22.911], [1.656, 4.934, 20.702], [8.689, 4.947, 20.822], [5.199, -0.044, 22.907], [8.69, 3.838, 24.387], [3.456, 9.041, 22.423], [9.057, 6.765, 17.406], [6.946, 2.544, 24.012], [3.565, 7.407, 18.57], [10.58, 2.105, 18.803], [5.245, 6.142, 19.132], [10.44, 3.792, 22.429], [8.704, 6.646, 24.438], [3.446, 3.791, 22.427], [6.818, 9.381, 16.572], [1.692, 3.838, 24.383], [5.195, 3.841, 24.384], [8.644, 10.172, 20.774], [0.556, 3.058, 11.98], [4.218, 4.344, 12.804], [5.413, 5.724, 16.972], [5.212, 1.749, 18.347], [11.806, 9.282, 15.792], [6.883, 7.405, 18.665], [4.814, 8.695, 16.235], [8.942, 9.14, 16.264], [3.492, 3.3, 11.398], [5.183, 6.766, 15.576], [10.363, 6.604, 19.552], [3.331, 2.071, 18.63], [8.541, 6.242, 18.972], [9.389, 4.381, 18.591], [2.848, 4.434, 13.837], [2.869, 7.452, 12.177], [5.307, 0.116, 17.811], [7.561, 9.89, 18.479], [10.492, 10.002, 18.919], [5.385, 2.726, 16.91], [1.706, 2.408, 20.603], [6.83, 0.36, 15.43], [2.945, 3.994, 16.398], [8.525, 7.642, 20.392], [10.179, 3.376, 16.971], [10.405, 8.152, 16.167], [7.277, 2.445, 15.27], [1.812, 7.726, 20.427]]}, "run_times": ["melt and quench of 2 cells with the learned potential PET-MAD, 64 runs (172 atoms): 2,298 to 9,386 s each on 4 vCPUs (AMD EPYC, Intel Xeon).", "r²SCAN relaxation, 128 runs (172 atoms): 112 to 1,208 s each on 16 vCPUs (AMD EPYC, Intel Xeon).", "HSE06 single point, 4 runs (172 atoms): 526 to 946 s each on 16 vCPUs (AMD EPYC, Intel Xeon)."]}